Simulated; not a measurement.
{"material": "amorphous SiO₂/largely crystalline HfO₂ with an oxide layer of 75% Lu and 25% Ho", "family": "dipole layers between amorphous silica and largely crystalline hafnia", "design": {"dopant": "Ho", "codopant": "Lu", "share": 75}, "added_cations_1e14_per_cm2": {"Ho": 1.81, "Lu": 5.44}, "method": "Learned potentials made this structure. NEP89 quenched the two films, and PET-MAD relaxed them, and then, with every mass set to 25 u, melted the middle of the stack at 5000 K, held it at 3200 K for 4.5 ps, cooled it to 1400 K in 9 ps and then to 100 K, and relaxed it. r²SCAN in our DFT code at 500 eV (PAW, Γ point, dipole correction) then relaxed it for up to 12 steps, towards 0.12 eV/Å. Atoms tagged 0 stayed where the potentials put them, and those tagged 2 moved as one body. The undoped stacks' and crystalline oxides' values were calculated beforehand in our DFT code, with the same PAW files. A threshold shift is the vacuum step of a blank, which is the same stack with a layer of HfO₂, less this stack's. The learned potential is poor for open 4f shells, so it melted Y in place of Ho, and only the DFT relaxation tells the two apart. There Ho is trivalent, with its 4f electrons held in the core, so their levels are left out of the gap.", "check_against_measurements": "This method missed its check: for six elements, differences between mean shifts were 0.32 V off, where 0.25 was allowed and predicting no change gives 0.44. That supports a large change's direction, and not its size. The other quantities are unchecked. No measured shift was compared for Ho. No measured shift was compared for Lu.", "limits": "There is no silicon channel, gate metal or fixed charge, and the layer was put at the interface by hand. The potentials have no explicit long-range electrostatics. PET-MAD's energies favour large dipoles more than r²SCAN's do, so it probably exaggerates differences between layers. The slab's free faces can set its gap. The melt's height is fixed by an assumed volume for each oxide, which the added thickness mostly repeats.", "note": "This is one small glass. Its step scatters from glass to glass by 0.6 to 1.2 V, depending on the layer, so only the mean of many is a prediction. A state's shares are as our DFT code divides it among the atoms, and another division would give other shares.", "caution": "Some of these results are doubtful; see the notes after them.", "zero_of_the_shifts": "The blank only adds HfO₂ to HfO₂, which should shift nothing, yet its vacuum step lies 0.26 ± 0.05 V from that of the stack with no layer, for an unknown cause. So the zero of these shifts is unsure by about that much, and those from the blank were mostly more negative than the measured ones. This layer's mean shift is negative from the blank and positive from the stack with no layer, so the calculation doesn't show which way it moves a threshold.", "threshold_shift_of_all_cells_V": {"mean": -0.136, "standard_error": 0.077, "cells": 128, "mean_from_the_stack_with_no_layer": 0.129}, "r2SCAN": {"vacuum_step_hafnia_less_silica_eV": -2.196, "slab_gap_eV": 3.864, "highest_filled_state_shares": {"Si": 0.01, "O": 0.86, "Hf": 0.01, "Lu": 0.11, "Ho": 0.0}, "lowest_empty_state_shares": {"Si": 0.0, "O": 0.39, "Hf": 0.61, "Lu": 0.0, "Ho": 0.0}, "threshold_shift_V": 0.716, "largest_force_left_eV_per_angstrom": 0.739, "dopants": {"Ho": {"effective_coordination_number": 5.08, "oxygen_bond_angstrom": 2.218, "share_of_its_oxygens_on_Si": 0.2, "share_of_its_oxygens_on_Hf": 0.7}, "Lu": {"effective_coordination_number": 4.84, "oxygen_bond_angstrom": 2.169, "share_of_its_oxygens_on_Si": 0.35, "share_of_its_oxygens_on_Hf": 0.69}}, "Si_O_Si_bridges": 42, "oxygens_on_one_Si": 12, "O_O_bonds": 0}, "structure_from_the_learned_potentials": {"cell_angstrom": [10.5, 10.5, 29.0], "elements": "Si O Si O O O O O O Si O O Si O O O Si O O O Si O O O Si O O O O O Si O Si Si Si Si Si Si O O O O O Si Si O O O Si O O Si O Si Si O O Si O Si O O O O Si O O O O O Si O O Hf O O O O O O O O Hf Hf O Hf O O Hf O O O O O O O O O Hf Hf Hf Hf Hf Hf Hf O Hf O O O O O Hf Hf Hf Hf O O O Hf O O O Hf O O O Hf O O O O O Hf Hf O O O O Hf O Hf O O O Lu O O Lu O O O Lu Ho Lu Ho O Lu O O Lu O O O", "tags": "00101001100001000111111100000101000011100011011011010110011001000110111021122122111211212121211222121211122111121121221122221122221212211212122111111111111111111111", "positions_angstrom": [[4.132, 8.754, 5.914], [2.688, 8.373, 5.212], [7.784, 6.016, 13.998], [7.721, 10.191, 6.275], [8.6, 1.729, 13.344], [3.812, 10.216, 6.522], [1.936, 1.716, 6.032], [7.05, 0.484, 11.337], [2.948, 8.896, 16.096], [5.612, 3.394, 6.626], [0.353, 2.418, 8.122], [10.269, 0.332, 6.628], [8.254, 7.881, 8.45], [1.814, 0.298, 10.421], [8.756, 3.938, 7.884], [3.432, 5.638, 8.332], [9.342, 2.672, 8.716], [1.282, 4.755, 11.531], [9.454, 5.294, 10.472], [8.278, 2.945, 9.974], [4.153, 7.484, 11.694], [8.053, 7.439, 9.978], [1.19, 10.436, 12.99], [0.195, 7.203, 11.774], [0.407, 1.832, 6.584], [3.043, 1.366, 8.302], [9.001, 9.326, 8.432], [4.945, 4.82, 6.203], [0.233, 7.231, 5.534], [7.948, 6.18, 12.371], [9.237, 6.753, 5.972], [3.327, 7.486, 10.256], [8.638, 3.799, 6.258], [2.546, 6.866, 8.957], [3.883, 5.871, 6.777], [1.753, 7.31, 6.06], [0.404, 5.917, 10.857], [8.379, 0.498, 12.368], [3.665, 8.748, 12.7], [9.83, 2.774, 5.757], [2.514, 5.866, 5.882], [5.71, 3.415, 8.23], [2.053, 3.136, 13.325], [1.71, 3.248, 11.791], [7.04, 8.724, 6.056], [2.843, 2.69, 10.714], [0.454, 2.216, 11.511], [8.46, 1.379, 8.238], [6.741, 3.584, 9.605], [9.7, 10.476, 11.48], [4.424, 7.41, 6.802], [8.028, 6.007, 10.758], [5.634, 8.903, 5.252], [4.616, 5.586, 14.053], [0.719, 0.622, 11.598], [9.16, 6.843, 7.595], [8.917, 5.226, 5.544], [3.04, 1.276, 9.913], [6.854, 5.143, 10.034], [3.354, 1.25, 6.733], [6.888, 8.104, 7.578], [6.165, 6.131, 14.238], [7.098, 3.296, 5.961], [4.581, 2.198, 6.222], [8.854, 0.055, 7.388], [4.088, 6.052, 12.539], [4.517, 0.672, 10.31], [1.863, 7.658, 7.679], [5.687, 7.904, 11.512], [1.162, 6.25, 9.498], [5.643, 1.369, 11.256], [8.114, 7.74, 5.309], [9.017, 1.556, 23.733], [8.478, 8.216, 16.559], [8.179, 5.029, 19.986], [6.208, 1.554, 23.784], [9.018, 5.058, 23.731], [10.107, 1.206, 19.241], [1.278, 3.305, 21.972], [3.773, 8.555, 23.735], [1.389, 5.172, 16.081], [0.43, 6.513, 19.204], [2.788, 9.815, 14.238], [10.312, 10.303, 23.36], [7.765, 8.5, 20.177], [1.206, 1.753, 18.169], [3.768, 1.561, 23.729], [4.759, 0.402, 17.506], [7.646, 1.556, 22.261], [10.21, 8.839, 19.628], [3.809, 6.804, 21.775], [0.204, 8.092, 16.803], [9.024, 8.557, 23.734], [6.546, 8.148, 16.331], [8.666, 7.319, 14.628], [3.765, 5.058, 23.735], [6.207, 5.054, 23.785], [3.803, 3.312, 21.775], [3.943, 3.149, 19.582], [5.062, 6.805, 23.36], [4.874, 9.122, 16.682], [2.397, 5.056, 22.259], [9.11, 3.09, 19.624], [9.102, 6.952, 19.72], [3.954, 6.934, 19.622], [6.528, 3.306, 21.971], [10.315, 6.805, 23.356], [0.427, 2.23, 16.357], [2.031, 10.351, 18.264], [5.033, 1.436, 19.828], [8.084, 9.631, 13.247], [9.054, 3.304, 21.777], [1.262, 8.444, 18.486], [1.965, 7.07, 15.747], [7.645, 5.056, 22.26], [3.769, 10.411, 19.49], [9.057, 10.304, 21.776], [0.959, 5.056, 23.782], [8.251, 9.966, 17.667], [8.758, 10.213, 19.6], [0.958, 1.554, 23.788], [6.214, 8.557, 23.786], [6.532, 10.304, 21.968], [5.058, 3.306, 23.358], [2.966, 5.041, 19.978], [4.942, 9.927, 14.767], [6.533, 6.807, 21.974], [5.065, 10.304, 23.359], [1.281, 10.306, 21.972], [3.808, 10.302, 21.777], [1.318, 8.224, 14.277], [9.058, 6.807, 21.774], [8.305, 4.671, 14.708], [2.4, 8.556, 22.26], [2.394, 1.556, 22.261], [7.756, 1.516, 20.073], [2.504, 1.643, 20.054], [1.284, 6.807, 21.966], [2.747, 3.124, 17.839], [10.308, 3.304, 23.36], [2.677, 6.96, 17.907], [7.65, 8.556, 22.262], [0.965, 8.554, 23.783], [2.6, 8.58, 20.168], [8.195, 3.268, 17.862], [2.151, 3.21, 15.332], [4.463, 4.006, 14.503], [4.688, 8.697, 18.756], [5.931, 9.406, 12.91], [3.009, 1.199, 15.049], [8.365, 6.728, 17.829], [0.403, 3.54, 19.048], [5.024, 1.865, 14.724], [8.753, 2.678, 15.331], [6.913, 5.081, 18.103], [6.492, 1.656, 18.032], [6.802, 1.904, 15.853], [1.58, 5.04, 18.223], [5.612, 6.12, 19.27], [3.722, 6.482, 15.07], [10.084, 8.542, 13.113], [5.163, 1.12, 12.772], [5.878, 2.869, 10.781], [5.444, 3.55, 18.316]]}, "structure_after_r2SCAN": {"cell_angstrom": [10.5, 10.5, 29.0], "elements": "Si O Si O O O O O O Si O O Si O O O Si O O O Si O O O Si O O O O O Si O Si Si Si Si Si Si O O O O O Si Si O O O Si O O Si O Si Si O O Si O Si O O O O Si O O O O O Si O O Hf O O O O O O O O Hf Hf O Hf O O Hf O O O O O O O O O Hf Hf Hf Hf Hf Hf Hf O Hf O O O O O Hf Hf Hf Hf O O O Hf O O O Hf O O O Hf O O O O O Hf Hf O O O O Hf O Hf O O O Lu O O Lu O O O Lu Ho Lu Ho O Lu O O Lu O O O", "tags": "00101001100001000111111100000101000011100011011011010110011001000110111021122122111211212121211222121211122111121121221122221122221212211212122111111111111111111111", "positions_angstrom": [[4.132, 8.754, 5.914], [2.688, 8.373, 5.212], [7.604, 5.784, 13.815], [7.721, 10.191, 6.275], [8.539, 1.596, 13.004], [3.812, 10.216, 6.522], [1.936, 1.716, 6.032], [7.034, 0.281, 11.064], [2.646, 8.854, 15.881], [5.612, 3.394, 6.626], [0.353, 2.418, 8.122], [10.269, 0.332, 6.628], [8.254, 7.881, 8.45], [1.699, -0.052, 10.115], [8.756, 3.938, 7.884], [3.432, 5.638, 8.332], [9.342, 2.672, 8.716], [1.234, 4.372, 10.902], [9.366, 5.218, 10.226], [8.22, 2.914, 9.956], [4.073, 7.486, 11.676], [7.998, 7.386, 9.964], [1.038, 10.391, 12.67], [0.138, 6.695, 11.954], [0.407, 1.832, 6.584], [3.043, 1.366, 8.302], [9.001, 9.326, 8.432], [4.945, 4.82, 6.203], [0.233, 7.231, 5.534], [7.802, 5.893, 12.219], [9.237, 6.753, 5.972], [3.384, 7.521, 10.191], [8.638, 3.799, 6.258], [2.546, 6.866, 8.957], [3.883, 5.871, 6.777], [1.753, 7.31, 6.06], [0.334, 5.702, 10.709], [8.288, 0.312, 12.121], [3.491, 8.712, 12.627], [9.83, 2.774, 5.757], [2.514, 5.866, 5.882], [5.71, 3.415, 8.23], [1.266, 3.036, 13.057], [1.369, 2.923, 11.511], [7.04, 8.724, 6.056], [2.702, 2.219, 10.874], [0.199, 1.896, 10.979], [8.46, 1.379, 8.238], [6.682, 3.477, 9.595], [9.554, 10.113, 11.236], [4.424, 7.41, 6.802], [7.943, 5.883, 10.611], [5.634, 8.903, 5.252], [4.38, 5.512, 13.93], [0.544, 0.322, 11.207], [9.16, 6.843, 7.595], [8.917, 5.226, 5.544], [2.975, 0.969, 9.855], [6.722, 5.056, 9.964], [3.354, 1.25, 6.733], [6.888, 8.104, 7.578], [5.988, 5.776, 14.161], [7.098, 3.296, 5.961], [4.581, 2.198, 6.222], [8.854, 0.055, 7.388], [3.851, 6.03, 12.466], [4.452, 0.386, 10.227], [1.863, 7.658, 7.679], [5.639, 7.805, 11.716], [1.108, 6.446, 9.526], [5.621, 1.115, 11.096], [8.114, 7.74, 5.309], [8.559, 1.504, 23.28], [8.146, 8.251, 16.103], [7.69, 4.978, 19.5], [5.75, 1.501, 23.33], [8.56, 5.006, 23.277], [9.648, 1.139, 18.789], [0.82, 3.252, 21.518], [3.315, 8.502, 23.281], [1.089, 5.168, 15.687], [-0.128, 6.46, 18.654], [2.487, 9.823, 14.008], [9.854, 10.25, 22.906], [7.282, 8.454, 19.733], [0.797, 1.692, 17.813], [3.31, 1.508, 23.276], [4.383, 0.284, 17.201], [7.188, 1.503, 21.807], [9.75, 8.77, 19.242], [3.351, 6.752, 21.321], [-0.259, 8.21, 16.381], [8.566, 8.504, 23.28], [6.256, 8.393, 15.441], [8.409, 7.135, 14.358], [3.307, 5.006, 23.281], [5.749, 5.002, 23.331], [3.345, 3.259, 21.321], [3.543, 3.11, 19.127], [4.604, 6.753, 22.907], [4.583, 9.014, 16.362], [1.939, 5.004, 21.805], [8.67, 3.031, 19.188], [8.569, 6.891, 19.246], [3.537, 6.859, 19.195], [6.07, 3.253, 21.517], [9.857, 6.753, 22.902], [0.025, 2.154, 16.011], [1.598, 10.301, 17.877], [4.602, 1.408, 19.436], [8.03, 9.575, 13.181], [8.596, 3.252, 21.323], [0.797, 8.41, 18.081], [1.791, 7.006, 15.418], [7.187, 5.003, 21.806], [3.361, 10.357, 19.064], [8.599, 10.251, 21.323], [0.501, 5.003, 23.328], [7.729, 9.935, 17.274], [8.32, 10.156, 19.179], [0.5, 1.502, 23.334], [5.756, 8.504, 23.332], [6.074, 10.252, 21.514], [4.6, 3.253, 22.904], [2.495, 4.983, 19.568], [4.505, 10.056, 14.625], [6.075, 6.754, 21.52], [4.607, 10.251, 22.905], [0.823, 10.253, 21.518], [3.35, 10.25, 21.324], [1.089, 8.206, 14.039], [8.6, 6.754, 21.32], [8.167, 4.499, 14.579], [1.942, 8.504, 21.807], [1.936, 1.503, 21.807], [7.31, 1.463, 19.644], [2.092, 1.602, 19.626], [0.826, 6.755, 21.512], [2.326, 3.079, 17.434], [9.85, 3.252, 22.907], [2.213, 6.906, 17.551], [7.192, 8.503, 21.808], [0.507, 8.501, 23.33], [2.165, 8.524, 19.725], [7.797, 3.176, 17.431], [1.741, 3.168, 14.974], [3.98, 3.972, 14.3], [4.34, 8.601, 18.415], [5.868, 9.236, 13.202], [2.64, 1.245, 14.712], [7.771, 6.8, 17.351], [-0.011, 3.467, 18.708], [4.7, 1.833, 14.429], [8.491, 2.47, 14.984], [6.492, 4.952, 17.483], [6.102, 1.556, 17.648], [6.486, 1.797, 15.497], [1.115, 4.975, 17.83], [5.084, 5.944, 18.639], [3.674, 6.511, 15.021], [9.856, 8.297, 12.883], [5.232, 0.935, 12.643], [5.784, 2.654, 10.676], [5.041, 3.42, 17.813]]}, "notes_on_the_results": {"known_limit": "Where our DFT code holds a lanthanide's 4f shell in the core, it uses pslibrary's PAW files with an added f projector. That projector was set by agreement with VASP, so a repeat in VASP isn't wholly independent. "}, "run_times": ["melt and quench of 2 cells with the learned potential PET-MAD, 64 runs (164 atoms): 2,231 to 6,120 s each on 4 vCPUs (AMD EPYC, Intel Xeon).", "r²SCAN relaxation in our DFT code, 128 runs (164 atoms): 119 to 1,340 s each on 16 vCPUs (AMD EPYC, Intel Xeon).", "HSE06 single point in our DFT code, 4 runs (164 atoms): 562 to 1,025 s each on 16 vCPUs (AMD EPYC, Intel Xeon)."]}